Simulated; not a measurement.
{"formula": "Ca3Ni2O7", "space_group": "Cmc2_1", "property": "effective masses", "method": {"name": "HSE06 without spin–orbit coupling or phonons, as the bare bands' conductivity masses, averaged over each edge's carriers at 300 K", "program": "dft"}, "notes": ["Those differ slightly, which adds to the error of any difference between the runs, and can by itself fail a check.", "HSE06 can hold up moments and open a false gap in a compound that is really a metal, as many with one d electron or a mixed valence are.", "Coordinates of k are in the reciprocal axes of the conventional cell.", "The remaining notes are on the crystal's structure and ground state.", "r²SCAN+U can choose the wrong magnetic order, or give one to a crystal that really has none."], "caution": "Some of these results are doubtful; see the notes after them.", "structure": {"cell": {"a": 19.141, "b": 5.238, "c": 5.245}, "sites": [["Ca", "4a", 0, 0.2416, 0], ["Ca", "8b", 0.1855, 0.2438, 0.0815], ["Ni", "8b", 0.0975, 0.2494, 0.5448], ["O", "4a", 0, 0.3225, 0.5506], ["O", "8b", 0.0833, 0.0399, 0.2548], ["O", "8b", 0.1112, 0.4628, 0.8301], ["O", "8b", 0.1953, 0.206, 0.5437]], "relaxed_in": "r²SCAN+U (U = 2.4 eV on Ni)", "starting_structure": "a calculated one from the Materials Project"}, "values": {"electron_mass_mₑ": 0.41, "electron_mass_in_the_lightest_direction_mₑ": 0.26, "electron_mass_in_the_heaviest_direction_mₑ": 18, "electron_density_of_states_mass_mₑ": 0.5, "effective_density_of_conduction_states_at_300_K_per_cm3": 8.8e+18, "hole_mass_mₑ": 1.6, "hole_mass_in_the_lightest_direction_mₑ": 1.1, "hole_mass_in_the_heaviest_direction_mₑ": "over 50", "hole_density_of_states_mass_mₑ": 1.6, "effective_density_of_valence_states_at_300_K_per_cm3": 5.2e+19}, "ground_state": {"method": "r²SCAN+U", "program": "dft", "energy_above_hull_meV_per_atom": 76, "magnetic_order": "ferrimagnetic", "kind_of_order_is_decided_in_this_method": false}, "notes_on_the_results": {"notes": ["Electrons at 300 K, from the DFT code's levels in HSE06, without spin–orbit coupling, which isn't set up here for magnets. The sums are on a k-mesh of 7,680 points, calculated only where there are carriers. HSE06's levels were found at 91 distinct points, and give a gap of 0.40 eV. The electrons lie in one valley at the zone-boundary point k = (1, 0, 0). The valley that holds the edge is spread out in k, with states within 26 meV of the edge up to 0.23 Å⁻¹ from it.", "Over all their valleys, the conductivity mass is 0.26 mₑ along b, 0.29 along c and 18.5 along a, with a harmonic mean of 0.41. The density-of-states mass is 0.50 mₑ, and so the complexity factor is 1.3, which is that mass over the conductivity mass's harmonic mean in all three directions, both unrounded, to the power 3/2. Among the calculated states within 0.1 eV of the edge, the next band of its spin lies at least 0.11 eV higher at the same wavevector. At the centre of the edge's valley, the two are 0.19 eV apart.", "The electrons' edge is of the spin of the positive moments. The density-of-states mass is that of one band with both spins which would hold as many carriers. In these bands the largest site moment is 0.14 μB, against r²SCAN+U's 0.61 μB. The masses are averaged over any magnetic domains, with the moments held in their order, which a real crystal may have lost at 300 K.", "The least direct gap is only 0.40 eV. Light masses often go nearly as that gap, and then share HSE06's error in it. Their mean at 300 K can be well above the mass at the edge itself.", "Holes at 300 K, from the DFT code's levels in HSE06, without spin–orbit coupling, which isn't set up here for magnets. The sums are on a k-mesh of 7,680 points, calculated only where there are carriers. HSE06's levels were found at 604 distinct points, and give a gap of 0.40 eV. The holes lie in one valley that takes in k = (0.3, 0, 0) and the points equivalent to it.", "Over all their valleys, the conductivity mass is 1.07 mₑ along c, 1.11 along b and 160 along a, with a harmonic mean of 1.63. The density-of-states mass is 1.62 mₑ, and so the complexity factor is 1.0, which is that mass over the conductivity mass's harmonic mean in all three directions, both unrounded, to the power 3/2. Among the calculated states within 0.1 eV of the edge, the next band of its spin lies at least 0.07 eV lower at the same wavevector. At the centre of the edge's valley, the two are 0.14 eV apart.", "A mass over 50 mₑ is only rough.", "HSE06 can misplace one valley, or one part of a long or heavy one, against another by 0.1 eV. The assured values, the least that such an error leaves, are 1.39 mₑ for the density-of-states mass and 0.9 for the complexity factor, with no valley beyond 0.2 eV moved towards the edge. They also allow for a tilt of the band by up to 0.1 eV between the edge and states far from it. Within such an error, in any valley, the conductivity mass is about 1.47 to 1.63 mₑ as the harmonic mean, 0.99 to 1.07 in the lightest direction and 19.4 to 160 in the heaviest.", "The holes' edge is of the spin of the positive moments. The density-of-states mass is that of one band with both spins which would hold as many carriers. In these bands the largest site moment is 0.14 μB, against r²SCAN+U's 0.61 μB. The masses are averaged over any magnetic domains, with the moments held in their order, which a real crystal may have lost at 300 K.", "These values aren't quite converged: between two k-meshes the masses differ by up to 5%, and the complexity factors by up to 5%.", "The remaining notes are on the crystal's structure and ground state.", "The magnetic order is undecided, since the lowest states are too close to rank with confidence.", "The crystal comes out as a metal with its U, which suits insulators: a U favours moments, and an order of charges or orbitals that would open a gap can be missed."], "on_the_method": {"known_error": "We have no test on magnets or on so narrow a gap, and in our tests on 15 crystals without moments and with gaps over 1 eV, HSE06's electron masses were typically 10% from the measured ones, while holes' are less sure."}}, "run_times": {"this_property": ["HSE06 single point with band energies, 100 runs (24 atoms, 75 k-points, spin-polarised): from 3.9 min (bands at 7 k-points) to 7.5 min (bands at 8 k-points) on 16 vCPUs (AMD EPYC), summing to 9.6 h.", "PBEsol+U single point, 6 runs (24 atoms, 15 k-points, spin-polarised): 17 to 27 s each on 4 vCPUs (AMD EPYC), summing to 2.2 min.", "PBEsol+U search for the lowest filling of the orbitals (24 atoms, 15 k-points, spin-polarised, light settings): 43 s on 4 vCPUs (AMD EPYC).", "HSE06 single point with band energies (24 atoms, 75 k-points, bands at 9 k-points, spin-polarised): 20 min on 32 vCPUs (AMD EPYC).", "Together these used 164 vCPU-hours."]}}